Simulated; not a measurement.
{"material": "RhBi₂ on diamond(001)", "family": "contacts to diamond", "design": {"semiconductor": "diamond", "face": "(001)", "contact": "RhBi2", "termination": null}, "name": "RhBi₂ on diamond(001)", "semiconductor": "diamond", "semiconductor_face": "(001)", "contact": "RhBi2", "contact_structure": "relaxed from COD 1540264", "contact_space_group": "P2_1/c", "spin": "none, so any magnetic order is left out", "terminating_element": null, "segregated_element": null, "method": "Periodic cells of alternating semiconductor and contact, each with two interfaces and its own orientation of the contact, which takes the strain. The learned potential PET-MAD chose each cell's endings and arrangement. Our DFT code then relaxed all but the semiconductor's middle in r²SCAN (PAW, 480 eV). A barrier joins r²SCAN's Fermi level to the bulk's HSE06 band edges through the electrostatic potential in that middle, with spin–orbit coupling in the valence edge. It and the interface energy are means of the cell's two interfaces. The interface energy is against the bulk semiconductor and the strained contact, whose strain energy is the learned potential's, at the chemical potentials given, which are in the middle of any range that is left free, and against the pure element for any added atoms. That with no reservoir has each cell at the potentials that favour it least, of those that the two crystals allow. A relaxation has settled once its forces are under 0.12 eV/Å and the next step promises under 0.03 eV, or once they are under 0.35 eV/Å and two steps have gained under 0.03 eV.", "check_against_measurements": {"summary": "This method failed its comparison with measurements on such contacts. Against published hole barriers of 38 contacts on bare or terminated diamond, it was 0.62 eV off (root mean square), and 0.31 eV too high on average. The difference between two contacts or terminations was 0.66 eV off, which ties with the 0.67 eV of predicting none. Compounds and interface energies are unchecked. That comparison came before terminated faces were made to keep their order, and a rerun of most of those cases was no better. The calculated gap is 5.30 eV, against a measured 5.47 (as quoted by Baumann and Nemanich, Journal of Applied Physics 83, 2072, 1998). So these values are this method's, and aren't known to be a real contact's.", "properties": {}}, "notes": ["every interface is clean and at 0 K; the search lets the outer 3 to 4 Å of each crystal mix, which for a reactive metal can take up most or all of the contact, as that may be only 11 Å thick", "the search is short and can miss the lowest arrangement, and the barriers have no image lowering or band bending", "the k-mesh is shifted to leave out the zone's centre, so states at a band's very edge aren't sampled; a negative barrier means that the Fermi level lies in the band, and its size is rough", "VASP supplied the band edges' small steps from the k-mesh to the true extrema, and the spin–orbit shift"], "electron_barrier_eV": 4.3, "hole_barrier_eV": 0.99, "hse06_band_gap_eV": 5.3, "interface_energy_J_per_m2": 4.65, "interface_energy_with_no_reservoir_J_per_m2": 4.65, "values_are": "means over the cells", "cells_without_a_result": 0, "barrier_standard_error_eV": 0.08, "barrier_standard_error_is": "from the 0.14 eV by which such a contact's cells usually scatter", "chemical_potentials_against_the_elements_eV": {"C": 0.0, "Rh": -0.33, "Bi": -0.16}, "cells": [{"contact_face": "(001)", "contact_strains_percent": [3.9, 2.4], "area_angstrom2": 50.7, "formula": "C160Bi24Rh12", "electron_barrier_eV": 4.2, "hole_barrier_eV": 1.1, "interface_energy_J_per_m2": 4.61, "k_mesh": [4, 4, 1], "largest_force_eV_per_angstrom": 0.258, "relaxation_settled": true, "thickest_mixed_layer_angstrom": 0.0, "contact_atoms": 36, "contact_atoms_over_3.6_angstrom_from_the_semiconductors": 24, "structure_from_the_learned_potential": {"lattice_angstrom": [[5.035, 5.035, 0.0], [-5.035, 5.035, 0.0], [-1.118, 1.723, 36.149]], "species": ["Bi", "Bi", "Bi", "Rh", "Rh", "Bi", "Bi", "Bi", "C", "C", "C", "C", "C", "C", "C", "C", "C", "C", "C", "C", "C", "C", "C", "C", "C", "C", "C", "C", "C", "C", "C", "C", "C", "C", "C", "C", "C", "C", "C", "C", "C", "C", "C", "C", "C", "C", "C", "C", "C", "C", "C", "C", "C", "C", "C", "C", "C", "C", "C", "C", "C", "C", "C", "C", "C", "C", "C", "C", "C", "C", "C", "C", "C", "C", "C", "C", "C", "C", "C", "C", "C", "C", "C", "C", "C", "C", "C", "C", "C", "C", "C", "C", "C", "C", "C", "C", "C", "C", "C", "C", "C", "C", "C", "C", "C", "C", "C", "C", "C", "C", "C", "C", "C", "C", "C", "C", "C", "C", "C", "C", "C", "C", "C", "C", "C", "C", "C", "C", "C", "C", "C", "C", "C", "C", "C", "C", "C", "C", "C", "C", "C", "C", "C", "C", "C", "C", "C", "C", "C", "C", "C", "C", "C", "C", "C", "C", "C", "C", "C", "C", "C", "C", "C", "C", "C", "C", "C", "C", "Bi", "Bi", "Bi", "Rh", "Rh", "Bi", "Rh", "Rh", "Bi", "Bi", "Bi", "Bi", "Bi", "Bi", "Rh", "Rh", "Bi", "Bi", "Bi", "Bi", "Rh", "Rh", "Bi", "Bi", "Bi", "Bi", "Rh", "Rh"], "cartesian_positions_angstrom": [[1.222, 3.962, -12.792], [-2.433, 5.42, -12.696], [3.822, 5.858, -10.265], [-3.676, 5.147, -10.174], [1.253, 5.065, -10.199], [0.553, 7.649, -10.226], [2.255, 2.618, -9.914], [-1.213, 4.184, -9.807], [-3.764, 5.511, -7.978], [1.251, 5.503, -7.995], [1.243, 7.089, -7.928], [-1.272, 7.059, -7.892], [1.289, 2.064, -7.873], [3.789, 5.552, -7.905], [-1.267, 5.484, -7.88], [-1.257, 2.059, -7.872], [0.01, 0.103, -7.162], [2.516, 5.127, -7.176], [2.504, 7.479, -7.153], [0.01, 2.444, -7.14], [-2.53, 5.124, -7.119], [0.005, 5.135, -7.128], [-0.004, 7.463, -7.141], [-2.503, 7.438, -7.08], [-0.001, 8.82, -6.333], [-2.522, 3.776, -6.319], [2.53, 3.768, -6.319], [0.007, 3.782, -6.317], [2.506, 6.288, -6.149], [0.016, 1.258, -6.133], [-2.521, 6.281, -6.109], [0.003, 6.295, -6.128], [3.785, 3.787, -5.396], [-3.778, 3.776, -5.396], [-1.257, 3.779, -5.392], [1.264, 3.784, -5.394], [3.776, 6.297, -5.302], [1.258, 6.293, -5.29], [-1.259, 6.283, -5.281], [1.262, 1.258, -5.274], [-1.261, 2.527, -4.452], [3.781, 5.032, -4.454], [-1.258, 7.562, -4.447], [1.257, 7.56, -4.451], [1.26, 5.025, -4.448], [-3.788, 5.023, -4.446], [-1.257, 5.023, -4.442], [1.265, 2.534, -4.446], [0.0, 0.0, -3.561], [0.0, 2.518, -3.561], [-2.518, 2.518, -3.561], [-2.518, 5.036, -3.561], [2.518, 2.518, -3.561], [2.518, 5.036, -3.561], [0.0, 5.036, -3.561], [0.0, 7.553, -3.561], [0.0, 1.259, -2.67], [0.0, 3.777, -2.67], [-2.518, 3.777, -2.67], [-2.518, 6.294, -2.67], [2.518, 3.777, -2.67], [2.518, 6.294, -2.67], [0.0, 6.294, -2.67], [0.0, 8.812, -2.67], [-3.777, 3.777, -1.78], [1.259, 1.259, -1.78], [-1.259, 1.259, -1.78], [-1.259, 3.777, -1.78], [-1.259, 6.294, -1.78], [3.777, 3.777, -1.78], [1.259, 3.777, -1.78], [1.259, 6.294, -1.78], [-3.777, 5.036, -0.89], [1.259, 2.518, -0.89], [-1.259, 2.518, -0.89], [-1.259, 5.036, -0.89], [-1.259, 7.553, -0.89], [3.777, 5.036, -0.89], [1.259, 5.036, -0.89], [1.259, 7.553, -0.89], [-2.518, 2.518, 0.0], [-2.518, 5.036, 0.0], [0.0, 0.0, 0.0], [0.0, 2.518, 0.0], [0.0, 5.036, 0.0], [0.0, 7.553, 0.0], [2.518, 2.518, 0.0], [2.518, 5.036, 0.0], [-2.518, 3.777, 0.89], [-2.518, 6.294, 0.89], [0.0, 1.259, 0.89], [0.0, 3.777, 0.89], [0.0, 6.294, 0.89], [0.0, 8.812, 0.89], [2.518, 3.777, 0.89], [2.518, 6.294, 0.89], [-1.259, 1.259, 1.78], [-1.259, 3.777, 1.78], [-3.777, 3.777, 1.78], [1.259, 1.259, 1.78], [1.259, 3.777, 1.78], [1.259, 6.294, 1.78], [-1.259, 6.294, 1.78], [3.777, 3.777, 1.78], [-1.259, 2.518, 2.67], [-1.259, 5.036, 2.67], [-3.777, 5.036, 2.67], [1.259, 2.518, 2.67], [1.259, 5.036, 2.67], [1.259, 7.553, 2.67], [-1.259, 7.553, 2.67], [3.777, 5.036, 2.67], [0.0, 0.0, 3.561], [0.0, 2.518, 3.561], [-2.518, 2.518, 3.561], [-2.518, 5.036, 3.561], [2.518, 2.518, 3.561], [2.518, 5.036, 3.561], [0.0, 5.036, 3.561], [0.0, 7.553, 3.561], [0.006, 3.793, 4.455], [2.515, 6.279, 4.456], [-2.52, 3.793, 4.445], [-0.003, 8.826, 4.442], [-0.0, 6.277, 4.453], [2.514, 3.792, 4.455], [-0.002, 1.244, 4.446], [-2.522, 6.278, 4.45], [-1.257, 3.79, 5.332], [-3.781, 3.801, 5.332], [3.779, 6.278, 5.333], [-1.262, 6.28, 5.34], [1.26, 3.794, 5.352], [3.777, 3.787, 5.332], [-3.782, 6.281, 5.338], [1.255, 6.277, 5.343], [-1.254, 2.517, 6.162], [1.253, 7.564, 6.164], [-1.263, 7.554, 6.176], [1.256, 2.516, 6.187], [-1.252, 5.032, 6.288], [-3.779, 5.041, 6.287], [3.769, 5.027, 6.278], [1.255, 5.032, 6.304], [-2.514, 2.529, 6.993], [-0.005, 7.554, 7.018], [-0.013, 2.518, 7.032], [-2.51, 7.556, 7.038], [2.516, 5.036, 7.216], [-0.011, 10.064, 7.206], [-2.511, 5.036, 7.21], [-0.001, 5.031, 7.232], [2.51, 6.407, 7.971], [0.017, 6.39, 8.034], [-2.507, 3.686, 8.005], [-0.012, 8.715, 8.015], [-0.005, 1.327, 8.028], [-2.504, 6.371, 8.045], [-0.006, 3.677, 8.057], [2.523, 3.678, 8.065], [1.257, 1.718, 8.765], [1.262, 8.365, 8.763], [1.253, 3.26, 8.796], [-1.279, 1.715, 8.767], [1.281, 6.792, 8.788], [-1.235, 6.758, 8.818], [-1.269, 3.306, 8.866], [-1.249, 8.347, 8.891], [-3.825, 4.62, 10.701], [2.81, 6.195, 10.814], [-0.546, 6.201, 11.111], [-1.253, 8.782, 11.096], [-1.356, 3.67, 11.066], [1.216, 2.951, 11.157], [-0.136, 7.413, 13.716], [-0.14, 2.326, 14.12], [-2.577, 3.404, 13.595], [3.842, 4.855, 13.682], [-2.616, 6.358, 14.358], [0.871, 4.951, 14.606], [0.251, 8.351, 16.354], [-1.266, 2.034, 16.578], [-3.801, 6.0, 16.791], [1.316, 5.899, 17.19], [2.368, 3.398, 17.438], [-1.35, 4.95, 17.668], [0.27, 0.538, 19.366], [1.587, 7.132, 19.594], [2.638, 4.631, 19.841], [-2.316, 4.53, 20.251], [0.187, 3.459, 20.45], [-1.331, 7.212, 20.687], [3.077, 5.586, 22.422], [-3.507, 4.185, 22.679], [-0.951, 3.186, 22.898], [-0.952, 8.165, 23.323]]}, "structure_relaxed_in_r2scan": {"lattice_angstrom": [[5.035, 5.035, 0.0], [-5.035, 5.035, 0.0], [-1.329, 1.628, 36.352]], "species": ["Bi", "Bi", "Bi", "Rh", "Rh", "Bi", "Bi", "Bi", "C", "C", "C", "C", "C", "C", "C", "C", "C", "C", "C", "C", "C", "C", "C", "C", "C", "C", "C", "C", "C", "C", "C", "C", "C", "C", "C", "C", "C", "C", "C", "C", "C", "C", "C", "C", "C", "C", "C", "C", "C", "C", "C", "C", "C", "C", "C", "C", "C", "C", "C", "C", "C", "C", "C", "C", "C", "C", "C", "C", "C", "C", "C", "C", "C", "C", "C", "C", "C", "C", "C", "C", "C", "C", "C", "C", "C", "C", "C", "C", "C", "C", "C", "C", "C", "C", "C", "C", "C", "C", "C", "C", "C", "C", "C", "C", "C", "C", "C", "C", "C", "C", "C", "C", "C", "C", "C", "C", "C", "C", "C", "C", "C", "C", "C", "C", "C", "C", "C", "C", "C", "C", "C", "C", "C", "C", "C", "C", "C", "C", "C", "C", "C", "C", "C", "C", "C", "C", "C", "C", "C", "C", "C", "C", "C", "C", "C", "C", "C", "C", "C", "C", "C", "C", "C", "C", "C", "C", "C", "C", "Bi", "Bi", "Bi", "Rh", "Rh", "Bi", "Rh", "Rh", "Bi", "Bi", "Bi", "Bi", "Bi", "Bi", "Rh", "Rh", "Bi", "Bi", "Bi", "Bi", "Rh", "Rh", "Bi", "Bi", "Bi", "Bi", "Rh", "Rh"], "cartesian_positions_angstrom": [[1.329, 3.971, -12.75], [-2.394, 5.463, -12.688], [3.86, 5.9, -10.199], [-3.641, 5.211, -10.187], [1.271, 5.175, -10.153], [0.625, 7.74, -10.324], [2.327, 2.676, -9.859], [-1.183, 4.185, -9.798], [-3.758, 5.507, -7.982], [1.255, 5.499, -7.977], [1.236, 7.057, -7.926], [-1.288, 7.069, -7.909], [1.29, 2.071, -7.888], [3.783, 5.518, -7.919], [-1.261, 5.461, -7.883], [-1.25, 2.066, -7.889], [0.013, 0.098, -7.171], [2.513, 5.124, -7.164], [2.508, 7.484, -7.17], [0.016, 2.449, -7.142], [-2.522, 5.123, -7.121], [0.008, 5.121, -7.127], [-0.016, 7.469, -7.164], [-2.515, 7.44, -7.069], [0.0, 8.818, -6.347], [-2.527, 3.78, -6.331], [2.525, 3.772, -6.318], [0.01, 3.779, -6.318], [2.508, 6.292, -6.151], [0.015, 1.258, -6.143], [-2.518, 6.278, -6.104], [0.0, 6.29, -6.138], [3.783, 3.783, -5.402], [-3.778, 3.773, -5.402], [-1.26, 3.774, -5.397], [1.264, 3.781, -5.39], [3.777, 6.299, -5.304], [1.258, 6.297, -5.296], [-1.254, 6.285, -5.279], [1.259, 1.253, -5.278], [-1.258, 2.527, -4.453], [3.778, 5.029, -4.457], [-1.256, 7.563, -4.452], [1.258, 7.562, -4.454], [1.259, 5.027, -4.449], [-3.782, 5.021, -4.448], [-1.256, 5.02, -4.445], [1.258, 2.526, -4.447], [0.0, 0.0, -3.561], [0.0, 2.518, -3.561], [-2.518, 2.518, -3.561], [-2.518, 5.036, -3.561], [2.518, 2.518, -3.561], [2.518, 5.036, -3.561], [0.0, 5.036, -3.561], [0.0, 7.553, -3.561], [0.0, 1.259, -2.67], [0.0, 3.777, -2.67], [-2.518, 3.777, -2.67], [-2.518, 6.294, -2.67], [2.518, 3.777, -2.67], [2.518, 6.294, -2.67], [0.0, 6.294, -2.67], [0.0, 8.812, -2.67], [-3.777, 3.777, -1.78], [1.259, 1.259, -1.78], [-1.259, 1.259, -1.78], [-1.259, 3.777, -1.78], [-1.259, 6.294, -1.78], [3.777, 3.777, -1.78], [1.259, 3.777, -1.78], [1.259, 6.294, -1.78], [-3.777, 5.036, -0.89], [1.259, 2.518, -0.89], [-1.259, 2.518, -0.89], [-1.259, 5.036, -0.89], [-1.259, 7.553, -0.89], [3.777, 5.036, -0.89], [1.259, 5.036, -0.89], [1.259, 7.553, -0.89], [-2.518, 2.518, 0.0], [-2.518, 5.036, 0.0], [0.0, 0.0, 0.0], [0.0, 2.518, 0.0], [0.0, 5.036, 0.0], [0.0, 7.553, 0.0], [2.518, 2.518, 0.0], [2.518, 5.036, 0.0], [-2.518, 3.777, 0.89], [-2.518, 6.294, 0.89], [0.0, 1.259, 0.89], [0.0, 3.777, 0.89], [0.0, 6.294, 0.89], [0.0, 8.812, 0.89], [2.518, 3.777, 0.89], [2.518, 6.294, 0.89], [-1.259, 1.259, 1.78], [-1.259, 3.777, 1.78], [-3.777, 3.777, 1.78], [1.259, 1.259, 1.78], [1.259, 3.777, 1.78], [1.259, 6.294, 1.78], [-1.259, 6.294, 1.78], [3.777, 3.777, 1.78], [-1.259, 2.518, 2.67], [-1.259, 5.036, 2.67], [-3.777, 5.036, 2.67], [1.259, 2.518, 2.67], [1.259, 5.036, 2.67], [1.259, 7.553, 2.67], [-1.259, 7.553, 2.67], [3.777, 5.036, 2.67], [0.0, 0.0, 3.561], [0.0, 2.518, 3.561], [-2.518, 2.518, 3.561], [-2.518, 5.036, 3.561], [2.518, 2.518, 3.561], [2.518, 5.036, 3.561], [0.0, 5.036, 3.561], [0.0, 7.553, 3.561], [0.008, 3.791, 4.452], [2.521, 6.28, 4.449], [-2.515, 3.794, 4.448], [0.002, 8.828, 4.449], [0.001, 6.28, 4.451], [2.521, 3.789, 4.453], [0.003, 1.244, 4.45], [-2.511, 6.28, 4.454], [-1.251, 3.789, 5.335], [-3.776, 3.792, 5.337], [3.78, 6.277, 5.336], [-1.254, 6.276, 5.347], [1.264, 3.788, 5.349], [3.78, 3.79, 5.341], [-3.773, 6.28, 5.343], [1.259, 6.275, 5.338], [-1.249, 2.519, 6.164], [1.264, 7.554, 6.165], [-1.255, 7.548, 6.18], [1.262, 2.513, 6.19], [-1.25, 5.031, 6.296], [-3.771, 5.038, 6.29], [3.778, 5.032, 6.287], [1.261, 5.03, 6.297], [-2.507, 2.532, 6.993], [0.006, 7.554, 7.02], [-0.008, 2.517, 7.035], [-2.505, 7.56, 7.038], [2.517, 5.036, 7.214], [-0.002, 10.061, 7.214], [-2.503, 5.033, 7.223], [0.007, 5.034, 7.24], [2.518, 6.405, 7.96], [0.024, 6.384, 8.057], [-2.506, 3.689, 8.01], [-0.001, 8.717, 8.02], [-0.014, 1.324, 8.033], [-2.504, 6.367, 8.058], [-0.01, 3.681, 8.061], [2.526, 3.686, 8.059], [1.252, 1.706, 8.78], [1.272, 8.385, 8.775], [1.254, 3.285, 8.805], [-1.287, 1.709, 8.779], [1.295, 6.78, 8.804], [-1.232, 6.788, 8.817], [-1.273, 3.308, 8.874], [-1.25, 8.345, 8.868], [-3.845, 4.617, 10.695], [2.72, 6.132, 10.753], [-0.609, 6.105, 11.214], [-1.265, 8.666, 11.044], [-1.384, 3.6, 11.081], [1.183, 2.9, 11.092], [-0.227, 7.408, 13.737], [-0.25, 2.28, 14.303], [-2.614, 3.361, 13.584], [3.739, 4.852, 13.639], [-2.722, 6.345, 14.417], [0.759, 4.929, 14.701], [0.169, 8.313, 16.381], [-1.404, 2.023, 16.687], [-3.91, 5.981, 16.84], [1.183, 5.873, 17.3], [2.278, 3.38, 17.51], [-1.47, 4.95, 17.798], [0.18, 0.476, 19.441], [1.468, 7.081, 19.728], [2.562, 4.587, 19.937], [-2.417, 4.48, 20.398], [0.114, 3.403, 20.547], [-1.46, 7.183, 20.859], [2.984, 5.526, 22.538], [-3.607, 4.11, 22.824], [-1.042, 3.14, 22.923], [-1.071, 8.078, 23.505]]}}, {"contact_face": "(100)", "contact_strains_percent": [3.9, 1.7], "area_angstrom2": 50.7, "formula": "C168Bi24Rh12", "electron_barrier_eV": 4.46, "hole_barrier_eV": 0.84, "interface_energy_J_per_m2": 4.64, "k_mesh": [4, 4, 1], "largest_force_eV_per_angstrom": 0.347, "relaxation_settled": true, "thickest_mixed_layer_angstrom": 0.0, "contact_atoms": 36, "contact_atoms_over_3.6_angstrom_from_the_semiconductors": 24, "structure_from_the_learned_potential": {"lattice_angstrom": [[5.035, 5.035, 0.0], [-5.035, 5.035, 0.0], [1.091, -1.085, 36.868]], "species": ["Bi", "Bi", "Bi", "Rh", "Rh", "Bi", "Bi", "Bi", "C", "C", "C", "C", "C", "C", "C", "C", "C", "C", "C", "C", "C", "C", "C", "C", "C", "C", "C", "C", "C", "C", "C", "C", "C", "C", "C", "C", "C", "C", "C", "C", "C", "C", "C", "C", "C", "C", "C", "C", "C", "C", "C", "C", "C", "C", "C", "C", "C", "C", "C", "C", "C", "C", "C", "C", "C", "C", "C", "C", "C", "C", "C", "C", "C", "C", "C", "C", "C", "C", "C", "C", "C", "C", "C", "C", "C", "C", "C", "C", "C", "C", "C", "C", "C", "C", "C", "C", "C", "C", "C", "C", "C", "C", "C", "C", "C", "C", "C", "C", "C", "C", "C", "C", "C", "C", "C", "C", "C", "C", "C", "C", "C", "C", "C", "C", "C", "C", "C", "C", "C", "C", "C", "C", "C", "C", "C", "C", "C", "C", "C", "C", "C", "C", "C", "C", "C", "C", "C", "C", "C", "C", "C", "C", "C", "C", "C", "C", "C", "C", "C", "C", "C", "C", "C", "C", "C", "C", "C", "C", "C", "C", "C", "C", "C", "C", "C", "C", "Bi", "Bi", "Bi", "Rh", "Rh", "Bi", "Rh", "Rh", "Bi", "Bi", "Bi", "Bi", "Bi", "Bi", "Rh", "Rh", "Bi", "Bi", "Bi", "Bi", "Rh", "Rh", "Bi", "Bi", "Bi", "Bi", "Rh", "Rh"], "cartesian_positions_angstrom": [[0.045, 3.663, -13.627], [-3.552, 5.137, -13.581], [2.019, 6.335, -11.189], [-3.699, 3.879, -11.086], [1.259, 3.755, -11.082], [-1.205, 8.11, -11.104], [-1.195, 4.778, -10.804], [0.348, 1.302, -10.653], [1.726, 3.77, -8.886], [-3.309, 3.779, -8.867], [3.317, 3.748, -8.818], [-1.764, 6.272, -8.779], [1.786, 6.292, -8.797], [-1.718, 3.801, -8.766], [-3.337, 6.289, -8.758], [3.33, 6.298, -8.756], [1.36, 5.027, -8.059], [1.361, 7.551, -8.057], [3.705, 5.014, -8.04], [-1.327, 2.53, -8.02], [-3.679, 5.019, -8.009], [-1.349, 7.539, -8.025], [1.36, 2.529, -8.014], [-1.364, 5.042, -7.966], [0.008, 7.559, -7.222], [0.005, 5.034, -7.206], [0.008, 10.066, -7.214], [0.011, 2.513, -7.205], [2.52, 5.025, -7.03], [-2.519, 2.531, -7.022], [2.516, 2.519, -7.011], [-2.527, 5.031, -6.991], [0.007, 6.298, -6.3], [0.002, 1.252, -6.275], [0.0, 8.818, -6.284], [0.006, 3.769, -6.284], [2.513, 6.294, -6.184], [2.52, 3.776, -6.172], [-2.52, 3.774, -6.158], [-2.52, 6.294, -6.162], [-1.238, 6.294, -5.34], [1.241, 6.294, -5.345], [-1.243, 8.811, -5.335], [1.248, 1.26, -5.332], [-1.239, 3.775, -5.334], [-1.249, 1.257, -5.341], [1.244, 3.777, -5.333], [1.24, 8.804, -5.329], [-1.243, 5.035, -4.45], [1.246, 5.038, -4.45], [-1.244, 7.55, -4.449], [1.246, 7.547, -4.447], [1.244, 2.515, -4.445], [-1.245, 2.515, -4.449], [3.792, 5.036, -4.449], [-3.793, 5.035, -4.447], [0.0, 0.0, -3.561], [0.0, 2.518, -3.561], [-2.518, 2.518, -3.561], [-2.518, 5.036, -3.561], [2.518, 2.518, -3.561], [2.518, 5.036, -3.561], [0.0, 5.036, -3.561], [0.0, 7.553, -3.561], [0.0, 1.259, -2.67], [0.0, 3.777, -2.67], [-2.518, 3.777, -2.67], [-2.518, 6.294, -2.67], [2.518, 3.777, -2.67], [2.518, 6.294, -2.67], [0.0, 6.294, -2.67], [0.0, 8.812, -2.67], [-3.777, 3.777, -1.78], [1.259, 1.259, -1.78], [-1.259, 1.259, -1.78], [-1.259, 3.777, -1.78], [-1.259, 6.294, -1.78], [3.777, 3.777, -1.78], [1.259, 3.777, -1.78], [1.259, 6.294, -1.78], [-3.777, 5.036, -0.89], [1.259, 2.518, -0.89], [-1.259, 2.518, -0.89], [-1.259, 5.036, -0.89], [-1.259, 7.553, -0.89], [3.777, 5.036, -0.89], [1.259, 5.036, -0.89], [1.259, 7.553, -0.89], [-2.518, 2.518, 0.0], [-2.518, 5.036, 0.0], [0.0, 0.0, 0.0], [0.0, 2.518, 0.0], [0.0, 5.036, 0.0], [0.0, 7.553, 0.0], [2.518, 2.518, 0.0], [2.518, 5.036, 0.0], [-2.518, 3.777, 0.89], [-2.518, 6.294, 0.89], [0.0, 1.259, 0.89], [0.0, 3.777, 0.89], [0.0, 6.294, 0.89], [0.0, 8.812, 0.89], [2.518, 3.777, 0.89], [2.518, 6.294, 0.89], [-1.259, 1.259, 1.78], [-1.259, 3.777, 1.78], [-3.777, 3.777, 1.78], [1.259, 1.259, 1.78], [1.259, 3.777, 1.78], [1.259, 6.294, 1.78], [-1.259, 6.294, 1.78], [3.777, 3.777, 1.78], [-1.259, 2.518, 2.67], [-1.259, 5.036, 2.67], [-3.777, 5.036, 2.67], [1.259, 2.518, 2.67], [1.259, 5.036, 2.67], [1.259, 7.553, 2.67], [-1.259, 7.553, 2.67], [3.777, 5.036, 2.67], [0.0, 0.0, 3.561], [0.0, 2.518, 3.561], [-2.518, 2.518, 3.561], [-2.518, 5.036, 3.561], [2.518, 2.518, 3.561], [2.518, 5.036, 3.561], [0.0, 5.036, 3.561], [0.0, 7.553, 3.561], [2.518, 6.278, 4.447], [-0.002, 6.276, 4.449], [-0.004, 8.829, 4.447], [-2.518, 3.791, 4.448], [-2.519, 6.281, 4.452], [0.002, 1.246, 4.453], [2.512, 3.792, 4.45], [-0.002, 3.794, 4.454], [1.258, 6.276, 5.335], [-1.263, 3.795, 5.342], [-1.263, 6.275, 5.337], [1.258, 3.79, 5.344], [3.771, 3.789, 5.337], [-3.776, 6.282, 5.346], [3.777, 6.279, 5.338], [-3.775, 3.789, 5.34], [1.26, 7.545, 6.166], [-1.261, 2.52, 6.174], [-1.269, 7.548, 6.167], [1.257, 2.518, 6.185], [3.774, 5.036, 6.283], [1.257, 5.035, 6.285], [-1.269, 5.037, 6.293], [-3.789, 5.042, 6.288], [-0.008, 7.544, 6.992], [2.52, 7.549, 7.016], [2.524, 2.516, 7.027], [-0.014, 2.518, 7.032], [2.523, 5.04, 7.21], [-0.011, 5.041, 7.212], [-5.038, 5.031, 7.215], [-2.535, 5.042, 7.219], [0.001, 8.698, 7.976], [2.523, 6.394, 8.02], [-0.018, 6.391, 8.01], [2.524, 3.704, 8.03], [-2.536, 3.682, 8.026], [-0.022, 3.702, 8.042], [-2.514, 6.396, 8.058], [0.0, 1.36, 8.059], [1.256, 3.321, 8.764], [1.266, 1.78, 8.796], [1.249, 6.734, 8.762], [-1.241, 8.36, 8.78], [1.236, 8.308, 8.784], [-1.289, 3.314, 8.822], [-1.26, 1.718, 8.883], [-1.252, 6.765, 8.873], [1.305, 5.401, 10.666], [-0.256, 8.887, 10.813], [-1.958, 3.846, 11.105], [3.76, 6.304, 11.085], [-1.156, 6.382, 11.094], [1.3, 2.043, 11.19], [2.634, 2.544, 13.939], [-2.396, 2.561, 13.894], [0.106, 6.525, 13.588], [3.671, 5.089, 13.634], [-3.417, 5.051, 14.408], [0.123, 3.568, 14.409], [-1.108, 7.693, 16.412], [2.512, 6.288, 16.404], [-3.577, 3.728, 16.778], [1.449, 3.714, 16.778], [-1.037, 4.795, 17.494], [0.377, 1.176, 17.499], [0.84, 7.954, 19.374], [2.256, 4.328, 19.373], [-0.232, 5.415, 20.091], [-0.245, 0.373, 20.098], [-1.3, 2.852, 20.457], [-2.707, 6.468, 20.464], [1.099, 5.56, 22.457], [-0.383, 9.105, 22.464], [-1.408, 1.547, 22.924], [-1.394, 6.583, 22.967]]}, "structure_relaxed_in_r2scan": {"lattice_angstrom": [[5.035, 5.035, 0.0], [-5.035, 5.035, 0.0], [1.105, -0.869, 37.428]], "species": ["Bi", "Bi", "Bi", "Rh", "Rh", "Bi", "Bi", "Bi", "C", "C", "C", "C", "C", "C", "C", "C", "C", "C", "C", "C", "C", "C", "C", "C", "C", "C", "C", "C", "C", "C", "C", "C", "C", "C", "C", "C", "C", "C", "C", "C", "C", "C", "C", "C", "C", "C", "C", "C", "C", "C", "C", "C", "C", "C", "C", "C", "C", "C", "C", "C", "C", "C", "C", "C", "C", "C", "C", "C", "C", "C", "C", "C", "C", "C", "C", "C", "C", "C", "C", "C", "C", "C", "C", "C", "C", "C", "C", "C", "C", "C", "C", "C", "C", "C", "C", "C", "C", "C", "C", "C", "C", "C", "C", "C", "C", "C", "C", "C", "C", "C", "C", "C", "C", "C", "C", "C", "C", "C", "C", "C", "C", "C", "C", "C", "C", "C", "C", "C", "C", "C", "C", "C", "C", "C", "C", "C", "C", "C", "C", "C", "C", "C", "C", "C", "C", "C", "C", "C", "C", "C", "C", "C", "C", "C", "C", "C", "C", "C", "C", "C", "C", "C", "C", "C", "C", "C", "C", "C", "C", "C", "C", "C", "C", "C", "C", "C", "Bi", "Bi", "Bi", "Rh", "Rh", "Bi", "Rh", "Rh", "Bi", "Bi", "Bi", "Bi", "Bi", "Bi", "Rh", "Rh", "Bi", "Bi", "Bi", "Bi", "Rh", "Rh", "Bi", "Bi", "Bi", "Bi", "Rh", "Rh"], "cartesian_positions_angstrom": [[0.135, 3.408, -13.683], [-3.566, 4.81, -13.712], [1.925, 6.364, -11.153], [-3.732, 3.933, -11.057], [1.191, 3.791, -11.03], [-1.229, 8.292, -11.041], [-1.233, 4.889, -10.797], [0.306, 1.33, -10.603], [1.706, 3.774, -8.889], [-3.325, 3.795, -8.865], [3.328, 3.752, -8.832], [-1.753, 6.277, -8.8], [1.779, 6.297, -8.824], [-1.722, 3.811, -8.792], [-3.351, 6.297, -8.748], [3.355, 6.296, -8.758], [1.353, 5.03, -8.07], [1.357, 7.558, -8.07], [3.715, 5.014, -8.04], [-1.323, 2.541, -8.037], [-3.692, 5.031, -8.0], [-1.347, 7.547, -8.036], [1.344, 2.536, -8.014], [-1.376, 5.039, -7.971], [0.005, 7.551, -7.237], [-0.001, 5.046, -7.216], [0.005, 10.061, -7.21], [0.004, 2.529, -7.213], [2.516, 5.025, -7.047], [-2.519, 2.532, -7.037], [2.516, 2.522, -7.025], [-2.533, 5.03, -6.989], [0.005, 6.302, -6.294], [0.0, 1.261, -6.284], [-0.0, 8.808, -6.285], [0.007, 3.779, -6.285], [2.516, 6.295, -6.197], [2.526, 3.778, -6.181], [-2.515, 3.775, -6.162], [-2.523, 6.298, -6.164], [-1.245, 6.297, -5.338], [1.247, 6.295, -5.346], [-1.245, 8.811, -5.338], [1.243, 1.264, -5.332], [-1.24, 3.777, -5.334], [-1.25, 1.261, -5.347], [1.251, 3.78, -5.341], [1.246, 8.806, -5.336], [-1.244, 5.038, -4.448], [1.247, 5.036, -4.453], [-1.243, 7.553, -4.45], [1.244, 7.552, -4.45], [1.244, 2.522, -4.448], [-1.244, 2.518, -4.449], [3.791, 5.038, -4.452], [-3.792, 5.035, -4.448], [0.0, 0.0, -3.561], [0.0, 2.518, -3.561], [-2.518, 2.518, -3.561], [-2.518, 5.036, -3.561], [2.518, 2.518, -3.561], [2.518, 5.036, -3.561], [0.0, 5.036, -3.561], [0.0, 7.553, -3.561], [0.0, 1.259, -2.67], [0.0, 3.777, -2.67], [-2.518, 3.777, -2.67], [-2.518, 6.294, -2.67], [2.518, 3.777, -2.67], [2.518, 6.294, -2.67], [0.0, 6.294, -2.67], [0.0, 8.812, -2.67], [-3.777, 3.777, -1.78], [1.259, 1.259, -1.78], [-1.259, 1.259, -1.78], [-1.259, 3.777, -1.78], [-1.259, 6.294, -1.78], [3.777, 3.777, -1.78], [1.259, 3.777, -1.78], [1.259, 6.294, -1.78], [-3.777, 5.036, -0.89], [1.259, 2.518, -0.89], [-1.259, 2.518, -0.89], [-1.259, 5.036, -0.89], [-1.259, 7.553, -0.89], [3.777, 5.036, -0.89], [1.259, 5.036, -0.89], [1.259, 7.553, -0.89], [-2.518, 2.518, 0.0], [-2.518, 5.036, 0.0], [0.0, 0.0, 0.0], [0.0, 2.518, 0.0], [0.0, 5.036, 0.0], [0.0, 7.553, 0.0], [2.518, 2.518, 0.0], [2.518, 5.036, 0.0], [-2.518, 3.777, 0.89], [-2.518, 6.294, 0.89], [0.0, 1.259, 0.89], [0.0, 3.777, 0.89], [0.0, 6.294, 0.89], [0.0, 8.812, 0.89], [2.518, 3.777, 0.89], [2.518, 6.294, 0.89], [-1.259, 1.259, 1.78], [-1.259, 3.777, 1.78], [-3.777, 3.777, 1.78], [1.259, 1.259, 1.78], [1.259, 3.777, 1.78], [1.259, 6.294, 1.78], [-1.259, 6.294, 1.78], [3.777, 3.777, 1.78], [-1.259, 2.518, 2.67], [-1.259, 5.036, 2.67], [-3.777, 5.036, 2.67], [1.259, 2.518, 2.67], [1.259, 5.036, 2.67], [1.259, 7.553, 2.67], [-1.259, 7.553, 2.67], [3.777, 5.036, 2.67], [0.0, 0.0, 3.561], [0.0, 2.518, 3.561], [-2.518, 2.518, 3.561], [-2.518, 5.036, 3.561], [2.518, 2.518, 3.561], [2.518, 5.036, 3.561], [0.0, 5.036, 3.561], [0.0, 7.553, 3.561], [2.521, 6.278, 4.449], [-0.003, 6.277, 4.447], [0.004, 8.827, 4.448], [-2.517, 3.792, 4.447], [-2.521, 6.281, 4.449], [0.001, 1.248, 4.451], [2.515, 3.793, 4.447], [-0.002, 3.792, 4.448], [1.261, 6.283, 5.326], [-1.259, 3.797, 5.336], [-1.266, 6.282, 5.33], [1.257, 3.792, 5.34], [3.776, 3.79, 5.328], [-3.777, 6.282, 5.343], [3.781, 6.286, 5.337], [-3.772, 3.79, 5.335], [1.261, 7.548, 6.16], [-1.261, 2.527, 6.173], [-1.261, 7.552, 6.161], [1.26, 2.52, 6.19], [3.775, 5.039, 6.278], [1.262, 5.042, 6.281], [-1.263, 5.041, 6.287], [-3.776, 5.04, 6.289], [-0.003, 7.536, 6.983], [2.52, 7.552, 7.015], [2.535, 2.522, 7.033], [-0.014, 2.52, 7.035], [2.529, 5.045, 7.212], [-0.007, 5.044, 7.207], [-5.032, 5.035, 7.213], [-2.526, 5.045, 7.23], [-0.0, 8.695, 7.958], [2.527, 6.385, 8.008], [-0.007, 6.381, 7.995], [2.54, 3.719, 8.031], [-2.526, 3.69, 8.024], [-0.019, 3.718, 8.032], [-2.505, 6.396, 8.063], [-0.004, 1.357, 8.061], [1.263, 3.34, 8.743], [1.267, 1.773, 8.811], [1.254, 6.725, 8.747], [-1.227, 8.36, 8.788], [1.237, 8.324, 8.79], [-1.283, 3.336, 8.824], [-1.267, 1.71, 8.879], [-1.235, 6.757, 8.868], [1.331, 5.36, 10.616], [-0.144, 8.874, 10.773], [-1.787, 3.846, 11.043], [3.786, 6.274, 11.044], [-1.115, 6.388, 11.093], [1.328, 1.971, 11.147], [2.616, 2.541, 14.238], [-2.492, 2.471, 14.268], [0.015, 6.477, 13.637], [3.614, 5.094, 13.624], [-3.474, 5.01, 14.565], [0.07, 3.498, 14.58], [-1.11, 7.686, 16.59], [2.466, 6.233, 16.609], [-3.593, 3.708, 16.974], [1.429, 3.66, 16.948], [-1.063, 4.771, 17.668], [0.357, 1.15, 17.67], [0.88, 7.875, 19.586], [2.288, 4.252, 19.569], [-0.18, 5.348, 20.258], [-0.233, 0.294, 20.268], [-1.225, 2.803, 20.647], [-2.707, 6.363, 20.634], [1.118, 5.495, 22.693], [-0.406, 9.049, 22.682], [-1.34, 1.538, 22.956], [-1.437, 6.471, 22.925]]}}, {"contact_face": "(10-1)", "contact_strains_percent": [3.9, -2.2], "area_angstrom2": 50.7, "formula": "C152Bi16Rh8", "electron_barrier_eV": 4.25, "hole_barrier_eV": 1.05, "interface_energy_J_per_m2": 4.69, "rough_electron_barriers_at_the_semiconductors_upper_and_lower_faces_from_the_field_in_its_middle_eV": [4.19, 4.3], "k_mesh": [4, 4, 1], "largest_force_eV_per_angstrom": 0.228, "relaxation_settled": true, "thickest_mixed_layer_angstrom": 0.0, "contact_atoms": 24, "contact_atoms_over_3.6_angstrom_from_the_semiconductors": 14, "structure_from_the_learned_potential": {"lattice_angstrom": [[5.035, 5.035, 0.0], [-5.035, 5.035, 0.0], [3.376, -0.736, 29.421]], "species": ["Rh", "Rh", "Bi", "Bi", "Bi", "Rh", "Bi", "C", "C", "C", "C", "C", "C", "C", "C", "C", "C", "C", "C", "C", "C", "C", "C", "C", "C", "C", "C", "C", "C", "C", "C", "C", "C", "C", "C", "C", "C", "C", "C", "C", "C", "C", "C", "C", "C", "C", "C", "C", "C", "C", "C", "C", "C", "C", "C", "C", "C", "C", "C", "C", "C", "C", "C", "C", "C", "C", "C", "C", "C", "C", "C", "C", "C", "C", "C", "C", "C", "C", "C", "C", "C", "C", "C", "C", "C", "C", "C", "C", "C", "C", "C", "C", "C", "C", "C", "C", "C", "C", "C", "C", "C", "C", "C", "C", "C", "C", "C", "C", "C", "C", "C", "C", "C", "C", "C", "C", "C", "C", "C", "C", "C", "C", "C", "C", "C", "C", "C", "C", "C", "C", "C", "C", "C", "C", "C", "C", "C", "C", "C", "C", "C", "C", "C", "C", "C", "C", "C", "C", "C", "C", "C", "C", "C", "C", "C", "C", "C", "C", "C", "Bi", "Rh", "Bi", "Bi", "Bi", "Rh", "Rh", "Bi", "Bi", "Bi", "Bi", "Rh", "Rh", "Bi", "Bi", "Bi", "Bi"], "cartesian_positions_angstrom": [[-2.276, 5.874, -11.803], [0.436, 2.94, -11.723], [-0.803, 7.813, -10.341], [-1.794, 3.398, -10.217], [1.173, 5.172, -10.17], [3.778, 5.461, -10.012], [1.196, 1.291, -9.678], [3.775, 4.618, -8.004], [1.25, 4.524, -7.952], [-1.252, 8.033, -7.952], [1.264, 2.929, -7.912], [1.262, 8.112, -7.885], [-3.772, 4.56, -7.85], [-1.262, 4.519, -7.869], [-1.262, 3.023, -7.86], [-0.0, 7.66, -7.168], [2.511, 4.939, -7.17], [0.004, 4.933, -7.157], [2.532, 2.612, -7.14], [-2.528, 2.612, -7.15], [-0.015, 9.988, -7.13], [-0.0, 2.597, -7.126], [-2.506, 4.952, -7.118], [0.008, 6.298, -6.34], [2.509, 6.294, -6.339], [-2.507, 6.298, -6.316], [-0.002, 1.26, -6.309], [2.524, 3.788, -6.148], [-0.015, 8.822, -6.134], [0.009, 3.775, -6.128], [-2.518, 3.779, -6.113], [1.261, 6.296, -5.403], [-3.773, 6.3, -5.388], [-1.252, 6.299, -5.398], [-1.263, 1.26, -5.395], [3.772, 3.779, -5.293], [1.263, 3.781, -5.298], [1.254, 8.813, -5.284], [-1.255, 3.775, -5.28], [1.253, 7.544, -4.451], [1.26, 5.043, -4.457], [3.771, 5.048, -4.451], [-1.258, 7.545, -4.452], [-3.778, 5.049, -4.45], [-1.254, 5.05, -4.448], [1.265, 2.518, -4.452], [-1.261, 2.508, -4.445], [0.0, 0.0, -3.561], [0.0, 2.518, -3.561], [-2.518, 2.518, -3.561], [-2.518, 5.036, -3.561], [2.518, 2.518, -3.561], [2.518, 5.036, -3.561], [0.0, 5.036, -3.561], [0.0, 7.553, -3.561], [0.0, 1.259, -2.67], [0.0, 3.777, -2.67], [-2.518, 3.777, -2.67], [-2.518, 6.294, -2.67], [2.518, 3.777, -2.67], [2.518, 6.294, -2.67], [0.0, 6.294, -2.67], [0.0, 8.812, -2.67], [-3.777, 3.777, -1.78], [1.259, 1.259, -1.78], [-1.259, 1.259, -1.78], [-1.259, 3.777, -1.78], [-1.259, 6.294, -1.78], [3.777, 3.777, -1.78], [1.259, 3.777, -1.78], [1.259, 6.294, -1.78], [-3.777, 5.036, -0.89], [1.259, 2.518, -0.89], [-1.259, 2.518, -0.89], [-1.259, 5.036, -0.89], [-1.259, 7.553, -0.89], [3.777, 5.036, -0.89], [1.259, 5.036, -0.89], [1.259, 7.553, -0.89], [-2.518, 2.518, 0.0], [-2.518, 5.036, 0.0], [0.0, 0.0, 0.0], [0.0, 2.518, 0.0], [0.0, 5.036, 0.0], [0.0, 7.553, 0.0], [2.518, 2.518, 0.0], [2.518, 5.036, 0.0], [-2.518, 3.777, 0.89], [-2.518, 6.294, 0.89], [0.0, 1.259, 0.89], [0.0, 3.777, 0.89], [0.0, 6.294, 0.89], [0.0, 8.812, 0.89], [2.518, 3.777, 0.89], [2.518, 6.294, 0.89], [-1.259, 1.259, 1.78], [-1.259, 3.777, 1.78], [-3.777, 3.777, 1.78], [1.259, 1.259, 1.78], [1.259, 3.777, 1.78], [1.259, 6.294, 1.78], [-1.259, 6.294, 1.78], [3.777, 3.777, 1.78], [-1.259, 2.518, 2.67], [-1.259, 5.036, 2.67], [-3.777, 5.036, 2.67], [1.259, 2.518, 2.67], [1.259, 5.036, 2.67], [1.259, 7.553, 2.67], [-1.259, 7.553, 2.67], [3.777, 5.036, 2.67], [0.0, 0.0, 3.561], [0.0, 2.518, 3.561], [-2.518, 2.518, 3.561], [-2.518, 5.036, 3.561], [2.518, 2.518, 3.561], [2.518, 5.036, 3.561], [0.0, 5.036, 3.561], [0.0, 7.553, 3.561], [2.523, 3.773, 4.445], [2.522, 6.299, 4.444], [-0.013, 3.779, 4.444], [-0.008, 1.26, 4.445], [-0.006, 8.808, 4.449], [-0.013, 6.293, 4.448], [-2.504, 6.292, 4.45], [-2.506, 3.775, 4.448], [1.253, 3.773, 5.275], [1.253, 6.293, 5.287], [1.265, 1.264, 5.286], [-3.774, 3.777, 5.297], [-1.255, 8.801, 5.385], [3.772, 6.301, 5.385], [-1.258, 6.29, 5.404], [-1.263, 3.778, 5.402], [1.249, 5.023, 6.115], [1.267, 2.533, 6.121], [1.266, 7.548, 6.143], [-3.772, 5.04, 6.132], [3.766, 5.032, 6.297], [-1.252, 7.543, 6.326], [-1.262, 5.034, 6.347], [-1.259, 2.525, 6.331], [2.409, 5.028, 7.089], [0.092, 2.52, 7.122], [-4.966, 5.043, 7.139], [0.094, 7.545, 7.147], [2.432, 2.53, 7.138], [0.096, 5.018, 7.153], [-2.619, 5.037, 7.17], [2.439, 7.543, 7.183], [0.489, 1.275, 7.835], [2.064, 6.262, 7.89], [0.508, 6.273, 7.902], [0.487, 8.81, 7.915], [-3.025, 6.313, 7.909], [2.077, 3.787, 7.921], [-3.056, 3.779, 7.933], [0.472, 3.756, 7.946], [3.198, 4.729, 9.819], [0.879, 8.944, 9.969], [-0.434, 3.267, 10.166], [0.283, 6.449, 10.213], [-3.101, 6.283, 10.244], [-1.483, 7.718, 11.806], [1.371, 4.665, 11.829], [0.544, 9.2, 12.738], [3.089, 6.587, 13.081], [-0.776, 5.454, 13.41], [1.736, 2.853, 13.767], [-2.645, 3.724, 14.637], [0.14, 0.881, 14.794], [0.619, 6.931, 15.716], [3.183, 4.335, 16.02], [-0.576, 3.078, 16.364], [-3.01, 5.41, 16.697]]}, "structure_relaxed_in_r2scan": {"lattice_angstrom": [[5.035, 5.035, 0.0], [-5.035, 5.035, 0.0], [3.508, -0.689, 29.415]], "species": ["Rh", "Rh", "Bi", "Bi", "Bi", "Rh", "Bi", "C", "C", "C", "C", "C", "C", "C", "C", "C", "C", "C", "C", "C", "C", "C", "C", "C", "C", "C", "C", "C", "C", "C", "C", "C", "C", "C", "C", "C", "C", "C", "C", "C", "C", "C", "C", "C", "C", "C", "C", "C", "C", "C", "C", "C", "C", "C", "C", "C", "C", "C", "C", "C", "C", "C", "C", "C", "C", "C", "C", "C", "C", "C", "C", "C", "C", "C", "C", "C", "C", "C", "C", "C", "C", "C", "C", "C", "C", "C", "C", "C", "C", "C", "C", "C", "C", "C", "C", "C", "C", "C", "C", "C", "C", "C", "C", "C", "C", "C", "C", "C", "C", "C", "C", "C", "C", "C", "C", "C", "C", "C", "C", "C", "C", "C", "C", "C", "C", "C", "C", "C", "C", "C", "C", "C", "C", "C", "C", "C", "C", "C", "C", "C", "C", "C", "C", "C", "C", "C", "C", "C", "C", "C", "C", "C", "C", "C", "C", "C", "C", "C", "C", "Bi", "Rh", "Bi", "Bi", "Bi", "Rh", "Rh", "Bi", "Bi", "Bi", "Bi", "Rh", "Rh", "Bi", "Bi", "Bi", "Bi"], "cartesian_positions_angstrom": [[-2.296, 5.806, -11.785], [0.436, 2.934, -11.715], [-0.914, 7.819, -10.324], [-1.789, 3.414, -10.17], [1.137, 5.206, -10.153], [3.741, 5.484, -10.062], [1.149, 1.286, -9.652], [3.776, 4.635, -8.005], [1.25, 4.528, -7.957], [-1.256, 8.026, -7.965], [1.26, 2.919, -7.91], [1.254, 8.105, -7.906], [-3.779, 4.588, -7.856], [-1.264, 4.516, -7.874], [-1.263, 3.013, -7.839], [-0.007, 7.655, -7.175], [2.516, 4.944, -7.175], [0.006, 4.93, -7.156], [2.53, 2.603, -7.142], [-2.536, 2.613, -7.145], [-0.02, 10.0, -7.133], [0.004, 2.595, -7.111], [-2.515, 4.951, -7.117], [0.009, 6.295, -6.355], [2.506, 6.293, -6.349], [-2.51, 6.297, -6.326], [-0.007, 1.26, -6.318], [2.528, 3.784, -6.154], [-0.02, 8.823, -6.144], [0.008, 3.777, -6.122], [-2.522, 3.782, -6.107], [1.259, 6.3, -5.41], [-3.778, 6.3, -5.392], [-1.253, 6.296, -5.408], [-1.266, 1.258, -5.4], [3.771, 3.778, -5.289], [1.267, 3.781, -5.29], [1.246, 8.815, -5.287], [-1.255, 3.776, -5.276], [1.256, 7.547, -4.452], [1.261, 5.052, -4.454], [3.774, 5.048, -4.451], [-1.258, 7.541, -4.453], [-3.778, 5.05, -4.448], [-1.257, 5.05, -4.45], [1.262, 2.512, -4.447], [-1.26, 2.506, -4.448], [0.0, 0.0, -3.561], [0.0, 2.518, -3.561], [-2.518, 2.518, -3.561], [-2.518, 5.036, -3.561], [2.518, 2.518, -3.561], [2.518, 5.036, -3.561], [0.0, 5.036, -3.561], [0.0, 7.553, -3.561], [0.0, 1.259, -2.67], [0.0, 3.777, -2.67], [-2.518, 3.777, -2.67], [-2.518, 6.294, -2.67], [2.518, 3.777, -2.67], [2.518, 6.294, -2.67], [0.0, 6.294, -2.67], [0.0, 8.812, -2.67], [-3.777, 3.777, -1.78], [1.259, 1.259, -1.78], [-1.259, 1.259, -1.78], [-1.259, 3.777, -1.78], [-1.259, 6.294, -1.78], [3.777, 3.777, -1.78], [1.259, 3.777, -1.78], [1.259, 6.294, -1.78], [-3.777, 5.036, -0.89], [1.259, 2.518, -0.89], [-1.259, 2.518, -0.89], [-1.259, 5.036, -0.89], [-1.259, 7.553, -0.89], [3.777, 5.036, -0.89], [1.259, 5.036, -0.89], [1.259, 7.553, -0.89], [-2.518, 2.518, 0.0], [-2.518, 5.036, 0.0], [0.0, 0.0, 0.0], [0.0, 2.518, 0.0], [0.0, 5.036, 0.0], [0.0, 7.553, 0.0], [2.518, 2.518, 0.0], [2.518, 5.036, 0.0], [-2.518, 3.777, 0.89], [-2.518, 6.294, 0.89], [0.0, 1.259, 0.89], [0.0, 3.777, 0.89], [0.0, 6.294, 0.89], [0.0, 8.812, 0.89], [2.518, 3.777, 0.89], [2.518, 6.294, 0.89], [-1.259, 1.259, 1.78], [-1.259, 3.777, 1.78], [-3.777, 3.777, 1.78], [1.259, 1.259, 1.78], [1.259, 3.777, 1.78], [1.259, 6.294, 1.78], [-1.259, 6.294, 1.78], [3.777, 3.777, 1.78], [-1.259, 2.518, 2.67], [-1.259, 5.036, 2.67], [-3.777, 5.036, 2.67], [1.259, 2.518, 2.67], [1.259, 5.036, 2.67], [1.259, 7.553, 2.67], [-1.259, 7.553, 2.67], [3.777, 5.036, 2.67], [0.0, 0.0, 3.561], [0.0, 2.518, 3.561], [-2.518, 2.518, 3.561], [-2.518, 5.036, 3.561], [2.518, 2.518, 3.561], [2.518, 5.036, 3.561], [0.0, 5.036, 3.561], [0.0, 7.553, 3.561], [2.534, 3.775, 4.448], [2.531, 6.294, 4.45], [-0.011, 3.774, 4.448], [-0.012, 1.261, 4.452], [-0.005, 8.811, 4.452], [-0.006, 6.296, 4.451], [-2.505, 6.294, 4.452], [-2.504, 3.778, 4.455], [1.259, 3.777, 5.277], [1.26, 6.292, 5.287], [1.262, 1.26, 5.285], [-3.772, 3.776, 5.296], [-1.25, 8.812, 5.397], [3.776, 6.3, 5.402], [-1.256, 6.293, 5.403], [-1.259, 3.779, 5.407], [1.247, 5.026, 6.123], [1.268, 2.528, 6.125], [1.26, 7.548, 6.142], [-3.769, 5.04, 6.138], [3.775, 5.038, 6.32], [-1.258, 7.549, 6.335], [-1.261, 5.034, 6.348], [-1.261, 2.527, 6.344], [2.42, 5.024, 7.092], [0.088, 2.53, 7.134], [-4.96, 5.043, 7.144], [0.087, 7.542, 7.151], [2.437, 2.534, 7.14], [0.086, 5.017, 7.157], [-2.607, 5.042, 7.173], [2.435, 7.545, 7.181], [0.483, 1.279, 7.847], [2.059, 6.261, 7.881], [0.5, 6.272, 7.903], [0.495, 8.811, 7.91], [-3.004, 6.317, 7.907], [2.079, 3.791, 7.927], [-3.053, 3.783, 7.943], [0.466, 3.765, 7.952], [3.238, 4.636, 9.838], [0.943, 8.948, 9.954], [-0.444, 3.245, 10.185], [0.375, 6.427, 10.209], [-3.022, 6.273, 10.216], [-1.405, 7.689, 11.797], [1.426, 4.66, 11.85], [0.599, 9.199, 12.781], [3.207, 6.624, 13.007], [-0.717, 5.436, 13.4], [1.835, 2.885, 13.765], [-2.568, 3.718, 14.647], [0.204, 0.924, 14.796], [0.717, 6.881, 15.732], [3.282, 4.334, 16.023], [-0.492, 3.088, 16.399], [-2.918, 5.457, 16.672]]}}], "run_times": ["structure search with the learned potential PET-MAD, 3 runs (176 to 204 atoms): 1,136 to 1,402 s each on 16 vCPUs (AMD EPYC).", "r²SCAN relaxation in our DFT code, 3 runs (176 to 204 atoms): 224 to 433 s each on 16 vCPUs (AMD EPYC).", "r²SCAN single point in our DFT code (196 atoms): 476 s on 16 vCPUs (AMD EPYC).", "r²SCAN single point in our DFT code, 2 runs (176 to 204 atoms): 84 to 125 s each on 16 vCPUs (AMD EPYC)."]}